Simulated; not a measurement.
{"material": "amorphous Al₁O₀.₆N₀.₆ on monolayer MoTe₂", "family": "amorphous insulators on monolayer channels", "design": {"channel": "MoTe2", "host": "Al", "guest": "Al", "share": 0.5, "nitrogen": 0.5}, "what": "one periodic stack of amorphous Al₁O₀.₆N₀.₆ and monolayer MoTe₂, with two interfaces", "formula": "Al84Mo12H8N52O52Te24", "method": "A stack is periodic, with one perfect trigonal prismatic sheet of 12 formula units between the two faces of a film of the insulator. The film was melted and quenched alone by the learned potential PET-MAD, with every mass set to 25 u, and four hydrogens on each face, which extra anions balance (two H₂O in an oxide). Restraints kept it within 21 Å, the anions apart, and each hydrogen on an anion near its face. That potential, with D3's dispersion, laid the sheet on the film and set the stack's height. Then r²SCAN+rVV10 relaxed its atoms for up to about eight steps at Γ, and r²SCAN at one other k-point lined up the sheet and the film's middle by the potentials at their atoms. The insulator's edges are medians over 6 cells of the glass alone, which PET-MAD quenched and r²SCAN relaxed. They are from PBE0 with 1/ε∞ of exact exchange, in one snapshot of PET-MAD's zero-point and 300 K vibrations. The sheet is cut from the 2H crystal, as r²SCAN+rVV10 relaxes that. Its edges are the free sheet's in HSE06, each moved as spin–orbit coupling moves r²SCAN's. The code is our DFT code, but for the crystal, the spin–orbit shifts and the glass's ε∞, which are VASP's.", "check_against_measurements": {"summary": "This method failed its check, against 20 barriers for holes by photoemission on MoS₂ and WS₂ of one or more layers. A change of insulator was 1.31 eV off (root mean square), where 0.5 was allowed and predicting no change gives 1.28. The values were 1.0 eV off, and the worst, one each of TiO₂ and ZnO, 2.5 eV. Three changes of channel on silica were 0.95 eV off, against 0.57. Six conduction edges by internal photoemission were from 0.4 eV too low to 1.4 eV too high. These figures are from before hydrogen was tethered to the anions in the melt. The channel's gap, which the barrier for electrons subtracts, is unchecked, as are the density, the permittivity and the bonds.", "properties": {}}, "caveats": ["The barriers rest on the dipoles of the film's faces, which the potential and the assumed amount of hydrogen set, and the standard errors leave that out. The potential feels no long-range field, and nothing keeps a film unpolarised. So a stack's barriers are for the film's middle, between faces whose own can differ by 2 eV. An insulator that is grown on a sheet may meet it quite differently, and its screening of the sheet's gap isn't included.", "A stack has a gap if r²SCAN gives it over 0.3 eV at its one k-point. The others are averaged in, and the mean is unsound if they are the majority.", "By our own rule, a cell is partly crystallised if its cations' strongest Bragg peak is over half a perfect crystal's. Glassy ones have 0.15 to 0.4 of it, and some lie between.", "The hybrid's gaps of these glasses can miss those of real films by about 2 eV either way. Silica's is 9.9 eV against a measured 8.9 (Afanas'ev and Stesmans, 2000).", "The quick quench leaves defects in some films, such as molecules of water, or silicon with under four anions."], "this_stack": {"electron_barrier_ev": 1.459, "hole_barrier_ev": 1.867, "r2scan_gap_at_one_k_point_ev": 1.027}, "mean_of_all_stacks": {"electron_barrier_ev": 1.166, "hole_barrier_ev": 2.157, "percent_with_a_gap": 100.0}, "partly_crystallised": false, "strongest_bragg_peak_of_the_cations": 0.208, "closest_pair_across_without_hydrogen": {"atoms": "Te–Al", "angstrom": 3.01}, "hydrogens_on_no_anion": 0, "oxygens_with_two_or_more_hydrogens": 0, "quench_ps": 15.0, "structure_from_learned_potential": {"lattice_angstrom": [[12.271, 0.0, 0.0], [-6.135, 10.627, 0.0], [0.0, 0.0, 27.188]], "sites_fractional": [["Mo", 0.158, 0.6502, 0.0581], ["Te", 0.8272, 0.3151, 0.9901], ["Te", 0.8217, 0.314, 0.1229], ["Mo", 0.3248, 0.981, 0.0551], ["Te", 0.9929, 0.6467, 0.9895], ["Te", 0.9893, 0.6492, 0.1221], ["Mo", 0.1581, 0.1489, 0.0555], ["Te", 0.8233, 0.8134, 0.9886], ["Te", 0.8257, 0.8145, 0.1216], ["Mo", 0.3289, 0.4803, 0.0593], ["Te", 0.9907, 0.1487, 0.9899], ["Te", 0.9909, 0.1446, 0.1229], ["Mo", 0.4913, 0.814, 0.0561], ["Te", 0.1592, 0.4776, 0.9978], ["Te", 0.1579, 0.4816, 0.1245], ["Mo", 0.4911, 0.3142, 0.0561], ["Te", 0.1577, 0.9818, 0.989], ["Te", 0.1566, 0.98, 0.1204], ["Mo", 0.6585, 0.6487, 0.0562], ["Te", 0.326, 0.3172, 0.99], ["Te", 0.3242, 0.3094, 0.1238], ["Mo", 0.8253, 0.9805, 0.0556], ["Te", 0.4897, 0.6454, 0.9907], ["Te", 0.4944, 0.6504, 0.1236], ["Mo", 0.659, 0.148, 0.0555], ["Te", 0.3235, 0.8119, 0.99], ["Te", 0.3269, 0.8176, 0.1223], ["Mo", 0.8256, 0.4817, 0.056], ["Te", 0.4921, 0.1483, 0.9896], ["Te", 0.4918, 0.146, 0.1214], ["Mo", 0.99, 0.8136, 0.0546], ["Te", 0.6589, 0.4818, 0.9901], ["Te", 0.6587, 0.4817, 0.1221], ["Mo", 0.9878, 0.3103, 0.0587], ["Te", 0.6578, 0.9797, 0.9896], ["Te", 0.6591, 0.9814, 0.1214], ["O", 0.3439, 0.7481, 0.8244], ["Al", 0.5091, 0.0023, 0.5543], ["N", 0.3042, 0.9915, 0.2286], ["N", 0.6083, 0.0803, 0.251], ["Al", 0.8579, 0.8078, 0.6037], ["N", 0.7519, 0.5057, 0.3909], ["O", 0.1059, 0.9744, 0.7435], ["Al", 0.5414, 0.2702, 0.5752], ["O", 0.4549, 0.9403, 0.6815], ["Al", 0.666, 0.4616, 0.4503], ["O", 0.6833, 0.7307, 0.4749], ["O", 0.4413, 0.6575, 0.6476], ["O", 0.6039, 0.5737, 0.7803], ["Al", 0.2382, 0.8607, 0.5188], ["O", 0.6668, 0.7931, 0.2912], ["Al", 0.0247, 0.2225, 0.7331], ["N", 0.1513, 0.9845, 0.3708], ["O", 0.9558, 0.455, 0.495], ["O", 0.7872, 0.6385, 0.5962], ["Al", 0.6628, 0.8061, 0.5327], ["N", 0.1962, 0.1042, 0.6065], ["Al", 0.9929, 0.4339, 0.3076], ["Al", 0.4128, 0.7596, 0.3919], ["O", 0.2589, 0.7194, 0.6213], ["N", 0.5802, 0.6126, 0.372], ["O", 0.8604, 0.0429, 0.8425], ["Al", 0.2167, 0.9388, 0.7621], ["N", 0.2881, 0.8026, 0.3914], ["Al", 0.2745, 0.5231, 0.3265], ["Al", 0.7337, 0.6908, 0.7443], ["Al", 0.9756, 0.4108, 0.7753], ["N", 0.8022, 0.8671, 0.7549], ["Al", 0.6671, 0.5231, 0.6353], ["Al", 0.7946, 0.3948, 0.513], ["N", 0.0845, 0.1938, 0.366], ["N", 0.2246, 0.1433, 0.2798], ["Al", 0.1931, 0.4014, 0.5204], ["N", 0.5097, 0.4601, 0.448], ["N", 0.837, 0.3954, 0.7402], ["N", 0.6426, 0.1773, 0.6947], ["Al", 0.2011, 0.8227, 0.2393], ["O", 0.4322, 0.6863, 0.445], ["Al", 0.7965, 0.8831, 0.451], ["O", 0.2717, 0.2213, 0.4363], ["O", 0.5028, 0.7304, 0.54], ["O", 0.2827, 0.5254, 0.2573], ["O", 0.9135, 0.3932, 0.406], ["N", 0.3485, 0.5059, 0.8314], ["N", 0.7747, 0.9644, 0.503], ["N", 0.1089, 0.5596, 0.7999], ["Al", 0.9557, 0.1999, 0.8339], ["Al", 0.0868, 0.5755, 0.5269], ["Al", 0.9528, 0.728, 0.8196], ["N", 0.4397, 0.3115, 0.3393], ["Al", 0.9294, 0.1079, 0.5382], ["O", 0.2627, 0.6441, 0.7095], ["Al", 0.2039, 0.7316, 0.7933], ["Al", 0.0387, 0.9355, 0.4949], ["Al", 0.8771, 0.6451, 0.5447], ["N", 0.0211, 0.59, 0.6684], ["O", 0.4753, 0.5296, 0.2759], ["N", 0.4447, 0.0827, 0.5963], ["N", 0.1876, 0.4509, 0.6389], ["Al", 0.3963, 0.3202, 0.484], ["Al", 0.9154, 0.5355, 0.3892], ["Al", 0.6109, 0.7388, 0.651], ["O", 0.3925, 0.0657, 0.7604], ["N", 0.4738, 0.2469, 0.5123], ["Al", 0.9412, 0.154, 0.3257], ["N", 0.0902, 0.2701, 0.7943], ["Al", 0.4196, 0.2203, 0.7652], ["Al", 0.5387, 0.6637, 0.3139], ["Al", 0.7322, 0.4164, 0.3293], ["Al", 0.553, 0.0704, 0.6432], ["Al", 0.5144, 0.4112, 0.2799], ["O", 0.3836, 0.8617, 0.5229], ["O", 0.9295, 0.8106, 0.5349], ["Al", 0.6751, 0.3379, 0.7123], ["Al", 0.9556, 0.3233, 0.4644], ["O", 0.2657, 0.8316, 0.7435], ["Al", 0.2646, 0.0689, 0.426], ["O", 0.8826, 0.8075, 0.8446], ["N", 0.1513, 0.5689, 0.3167], ["N", 0.6685, 0.2495, 0.3422], ["Al", 0.3364, 0.1508, 0.2307], ["Al", 0.1128, 0.7293, 0.6203], ["O", 0.0952, 0.277, 0.5637], ["N", 0.9164, 0.0858, 0.6059], ["O", 0.1441, 0.6708, 0.2152], ["O", 0.0343, 0.3771, 0.7205], ["Al", 0.8932, 0.467, 0.6224], ["O", 0.7665, 0.4703, 0.6649], ["Al", 0.4126, 0.9684, 0.3799], ["O", 0.6754, 0.8994, 0.6757], ["Al", 0.5208, 0.0368, 0.7365], ["N", 0.8632, 0.2168, 0.5204], ["Al", 0.5085, 0.8262, 0.8012], ["O", 0.8543, 0.1363, 0.7256], ["Al", 0.8239, 0.2553, 0.6979], ["Al", 0.2344, 0.9952, 0.3089], ["Al", 0.7292, 0.9663, 0.7358], ["Al", 0.8982, 0.564, 0.7143], ["N", 0.5387, 0.3425, 0.7301], ["N", 0.1149, 0.3553, 0.4613], ["N", 0.8897, 0.692, 0.7485], ["O", 0.5429, 0.3912, 0.6097], ["O", 0.0586, 0.0801, 0.517], ["Al", 0.0265, 0.2724, 0.6242], ["Al", 0.44, 0.9855, 0.2624], ["O", 0.7413, 0.89, 0.3918], ["O", 0.5313, 0.923, 0.3859], ["O", 0.153, 0.5567, 0.8896], ["O", 0.2086, 0.8761, 0.659], ["Al", 0.5494, 0.6306, 0.4394], ["Al", 0.4913, 0.1936, 0.351], ["O", 0.8552, 0.7646, 0.344], ["Al", 0.185, 0.1922, 0.557], ["Al", 0.7843, 0.2194, 0.5812], ["N", 0.7729, 0.1413, 0.4239], ["O", 0.1284, 0.8184, 0.8114], ["N", 0.7132, 0.8146, 0.5955], ["N", 0.4345, 0.1094, 0.415], ["O", 0.9309, 0.5984, 0.8557], ["N", 0.7221, 0.3279, 0.5706], ["N", 0.9182, 0.3338, 0.8409], ["Al", 0.6965, 0.0063, 0.3846], ["Al", 0.1638, 0.7164, 0.3423], ["O", 0.3435, 0.8103, 0.2645], ["Al", 0.0311, 0.0292, 0.3796], ["N", 0.1264, 0.8177, 0.2993], ["N", 0.9897, 0.6023, 0.5725], ["N", 0.095, 0.2097, 0.676], ["N", 0.0349, 0.6967, 0.3892], ["N", 0.6355, 0.6153, 0.6838], ["Al", 0.2411, 0.3598, 0.6754], ["Al", 0.2983, 0.6016, 0.6076], ["O", 0.7795, 0.5325, 0.4989], ["O", 0.6879, 0.3143, 0.4553], ["Al", 0.7892, 0.8684, 0.33], ["N", 0.3521, 0.4451, 0.7243], ["N", 0.954, 0.888, 0.6556], ["O", 0.1587, 0.7102, 0.4875], ["N", 0.4809, 0.2956, 0.2327], ["Al", 0.1584, 0.7886, 0.4327], ["Al", 0.734, 0.087, 0.4871], ["Al", 0.268, 0.3604, 0.7943], ["N", 0.2385, 0.5668, 0.5385], ["Al", 0.0451, 0.0574, 0.6407], ["N", 0.6527, 0.0475, 0.595], ["O", 0.4083, 0.6753, 0.3386], ["Al", 0.2539, 0.5776, 0.8357], ["O", 0.4862, 0.7016, 0.7586], ["Al", 0.7485, 0.9748, 0.6186], ["Al", 0.7538, 0.2681, 0.4019], ["Al", 0.3005, 0.807, 0.6824], ["Al", 0.0194, 0.8105, 0.3487], ["O", 0.677, 0.504, 0.2983], ["O", 0.7653, 0.0567, 0.3272], ["N", 0.6117, 0.7814, 0.8409], ["Al", 0.1195, 0.5189, 0.6836], ["Al", 0.5205, 0.4784, 0.7263], ["Al", 0.2636, 0.0013, 0.6129], ["O", 0.9567, 0.9356, 0.4366], ["N", 0.6006, 0.9731, 0.7708], ["O", 0.2976, 0.3374, 0.5261], ["N", 0.3125, 0.2402, 0.8008], ["Al", 0.3849, 0.61, 0.7114], ["Al", 0.2555, 0.2538, 0.3332], ["O", 0.1713, 0.863, 0.5727], ["Al", 0.7222, 0.6117, 0.3523], ["N", 0.1841, 0.9334, 0.4708], ["N", 0.2939, 0.4116, 0.3648], ["O", 0.9385, 0.9989, 0.3225], ["Al", 0.4557, 0.4396, 0.3809], ["Al", 0.8029, 0.8829, 0.8252], ["N", 0.916, 0.2717, 0.2937], ["Al", 0.2405, 0.6444, 0.2538], ["Al", 0.3755, 0.7082, 0.5078], ["Al", 0.5308, 0.1744, 0.4714], ["Al", 0.0077, 0.5158, 0.8572], ["Al", 0.1787, 0.3049, 0.4145], ["N", 0.8948, 0.3104, 0.6332], ["Al", 0.9548, 0.8681, 0.7227], ["N", 0.402, 0.0378, 0.3216], ["O", 0.5832, 0.0754, 0.4976], ["Al", 0.7341, 0.1691, 0.2952], ["Al", 0.5092, 0.619, 0.8126], ["O", 0.8963, 0.495, 0.3219], ["H", 0.6394, 0.0482, 0.2229], ["H", 0.3657, 0.5259, 0.2517], ["H", 0.1327, 0.1009, 0.2687], ["H", 0.5502, 0.3085, 0.2092], ["H", 0.8236, 0.2976, 0.845], ["H", 0.6028, 0.7865, 0.8779], ["H", 0.2396, 0.1635, 0.8165], ["H", 0.1644, 0.528, 0.9215]]}, "structure_after_r2scan": {"lattice_angstrom": [[12.271, 0.0, 0.0], [-6.135, 10.627, 0.0], [0.0, 0.0, 27.188]], "sites_fractional": [["Mo", 0.1405, 0.5947, 0.0551], ["Te", 0.8083, 0.2438, 0.9843], ["Te", 0.806, 0.245, 0.1229], ["Mo", 0.3217, 0.9126, 0.0543], ["Te", 0.9748, 0.5771, 0.9847], ["Te", 0.9705, 0.5766, 0.1226], ["Mo", 0.1383, 0.0907, 0.0546], ["Te", 0.8055, 0.7439, 0.9834], ["Te", 0.807, 0.7443, 0.1223], ["Mo", 0.3234, 0.4108, 0.0567], ["Te", 0.9745, 0.0786, 0.9848], ["Te", 0.9711, 0.0754, 0.1234], ["Mo", 0.4603, 0.73, 0.0538], ["Te", 0.1415, 0.4101, 0.9978], ["Te", 0.1388, 0.412, 0.1164], ["Mo", 0.4593, 0.2302, 0.0547], ["Te", 0.1396, 0.9113, 0.9928], ["Te", 0.1359, 0.9061, 0.1139], ["Mo", 0.6401, 0.5934, 0.0536], ["Te", 0.3066, 0.2452, 0.9865], ["Te", 0.3037, 0.238, 0.1241], ["Mo", 0.8221, 0.9108, 0.0533], ["Te", 0.471, 0.5751, 0.9854], ["Te", 0.4768, 0.5812, 0.1239], ["Mo", 0.6413, 0.0932, 0.0531], ["Te", 0.3078, 0.7466, 0.9858], ["Te", 0.3105, 0.7465, 0.1226], ["Mo", 0.8222, 0.4104, 0.0529], ["Te", 0.4729, 0.0789, 0.9851], ["Te", 0.4769, 0.0781, 0.1226], ["Mo", 0.9562, 0.7277, 0.0526], ["Te", 0.6398, 0.411, 0.9928], ["Te", 0.6435, 0.4133, 0.1134], ["Mo", 0.9573, 0.2277, 0.055], ["Te", 0.6405, 0.9107, 0.9925], ["Te", 0.6417, 0.9123, 0.114], ["O", 0.3471, 0.7578, 0.8268], ["Al", 0.513, 0.0154, 0.5551], ["N", 0.3031, 0.0098, 0.2295], ["N", 0.6107, 0.0923, 0.2506], ["Al", 0.8603, 0.8197, 0.6053], ["N", 0.7557, 0.5194, 0.3912], ["O", 0.1108, 0.9861, 0.7444], ["Al", 0.5439, 0.2825, 0.5759], ["O", 0.4584, 0.9518, 0.6824], ["Al", 0.6697, 0.4758, 0.4507], ["O", 0.689, 0.7449, 0.4746], ["O", 0.4446, 0.6699, 0.6485], ["O", 0.6076, 0.5844, 0.7809], ["Al", 0.2425, 0.8749, 0.5194], ["O", 0.673, 0.806, 0.2914], ["Al", 0.0279, 0.2345, 0.7341], ["N", 0.1556, 0.0009, 0.3701], ["O", 0.9586, 0.4685, 0.4961], ["O", 0.7912, 0.6511, 0.5971], ["Al", 0.6679, 0.819, 0.5331], ["N", 0.2011, 0.1185, 0.6076], ["Al", 0.9974, 0.4494, 0.3055], ["Al", 0.4159, 0.7726, 0.3916], ["O", 0.2619, 0.7315, 0.6224], ["N", 0.5848, 0.628, 0.3729], ["O", 0.8627, 0.0526, 0.8438], ["Al", 0.2202, 0.9488, 0.7634], ["N", 0.2914, 0.8159, 0.3909], ["Al", 0.2835, 0.5394, 0.3231], ["Al", 0.7378, 0.7024, 0.7455], ["Al", 0.9788, 0.4236, 0.7767], ["N", 0.806, 0.8782, 0.756], ["Al", 0.671, 0.5353, 0.6363], ["Al", 0.7973, 0.4084, 0.5137], ["N", 0.0874, 0.2101, 0.3661], ["N", 0.2269, 0.1617, 0.279], ["Al", 0.1963, 0.4142, 0.5216], ["N", 0.5127, 0.4734, 0.448], ["N", 0.8402, 0.4069, 0.7411], ["N", 0.6462, 0.1886, 0.6958], ["Al", 0.1993, 0.84, 0.2378], ["O", 0.4346, 0.6991, 0.4449], ["Al", 0.8014, 0.8976, 0.4511], ["O", 0.275, 0.2356, 0.4361], ["O", 0.5077, 0.7412, 0.5388], ["O", 0.2854, 0.5454, 0.2531], ["O", 0.9165, 0.4067, 0.4069], ["N", 0.3521, 0.5158, 0.8314], ["N", 0.7787, 0.9778, 0.5035], ["N", 0.1134, 0.5709, 0.8024], ["Al", 0.9572, 0.2093, 0.834], ["Al", 0.0904, 0.5891, 0.5279], ["Al", 0.9571, 0.7392, 0.8211], ["N", 0.4419, 0.3251, 0.3394], ["Al", 0.9347, 0.1225, 0.5391], ["O", 0.2657, 0.6548, 0.7102], ["Al", 0.208, 0.7427, 0.7956], ["Al", 0.0432, 0.9487, 0.4953], ["Al", 0.8813, 0.659, 0.5456], ["N", 0.0247, 0.6019, 0.6695], ["O", 0.4727, 0.5408, 0.2793], ["N", 0.4489, 0.0957, 0.597], ["N", 0.1904, 0.4619, 0.6395], ["Al", 0.3991, 0.333, 0.4842], ["Al", 0.9194, 0.5491, 0.3897], ["Al", 0.6141, 0.7506, 0.6522], ["O", 0.3954, 0.0761, 0.7612], ["N", 0.4755, 0.2584, 0.5126], ["Al", 0.9445, 0.1689, 0.3253], ["N", 0.0931, 0.2785, 0.7954], ["Al", 0.4205, 0.2303, 0.7654], ["Al", 0.5435, 0.6789, 0.3144], ["Al", 0.7363, 0.4315, 0.3295], ["Al", 0.5561, 0.0822, 0.6442], ["Al", 0.5172, 0.4259, 0.2803], ["O", 0.3875, 0.8744, 0.5237], ["O", 0.9331, 0.8234, 0.5348], ["Al", 0.6782, 0.3489, 0.7138], ["Al", 0.9597, 0.3382, 0.4654], ["O", 0.269, 0.8414, 0.7451], ["Al", 0.268, 0.083, 0.4254], ["O", 0.8859, 0.8177, 0.8459], ["N", 0.1569, 0.5841, 0.3147], ["N", 0.6722, 0.2642, 0.342], ["Al", 0.3359, 0.1704, 0.2275], ["Al", 0.1162, 0.7424, 0.6214], ["O", 0.0981, 0.2893, 0.5643], ["N", 0.9199, 0.0982, 0.6067], ["O", 0.1379, 0.6867, 0.2149], ["O", 0.0386, 0.3896, 0.7221], ["Al", 0.896, 0.4796, 0.6235], ["O", 0.7696, 0.4823, 0.6662], ["Al", 0.416, 0.9818, 0.3792], ["O", 0.6792, 0.9117, 0.6767], ["Al", 0.5248, 0.0478, 0.7377], ["N", 0.8671, 0.2299, 0.5209], ["Al", 0.5122, 0.837, 0.8029], ["O", 0.8574, 0.1484, 0.7271], ["Al", 0.8277, 0.2674, 0.699], ["Al", 0.2388, 0.0126, 0.3068], ["Al", 0.7326, 0.9774, 0.7372], ["Al", 0.9013, 0.5754, 0.7154], ["N", 0.5408, 0.3528, 0.7307], ["N", 0.1193, 0.3709, 0.462], ["N", 0.894, 0.7041, 0.7497], ["O", 0.5465, 0.4053, 0.6096], ["O", 0.063, 0.0933, 0.5175], ["Al", 0.029, 0.2835, 0.6252], ["Al", 0.4408, 0.0014, 0.261], ["O", 0.7463, 0.9051, 0.3918], ["O", 0.5346, 0.9358, 0.3853], ["O", 0.1541, 0.5522, 0.8927], ["O", 0.2129, 0.8887, 0.6602], ["Al", 0.5534, 0.6447, 0.4403], ["Al", 0.4944, 0.2075, 0.3505], ["O", 0.8605, 0.7791, 0.3446], ["Al", 0.1893, 0.2055, 0.5578], ["Al", 0.7869, 0.2315, 0.582], ["N", 0.7744, 0.154, 0.4241], ["O", 0.1329, 0.8305, 0.8131], ["N", 0.7161, 0.8268, 0.5963], ["N", 0.4382, 0.1229, 0.4146], ["O", 0.9379, 0.6103, 0.8572], ["N", 0.7253, 0.3405, 0.5713], ["N", 0.9211, 0.3444, 0.8417], ["Al", 0.6998, 0.02, 0.3843], ["Al", 0.1679, 0.7314, 0.3411], ["O", 0.3429, 0.8265, 0.2614], ["Al", 0.0356, 0.0458, 0.3798], ["N", 0.1297, 0.8338, 0.2993], ["N", 0.9934, 0.6156, 0.5738], ["N", 0.0978, 0.2215, 0.6771], ["N", 0.0397, 0.7109, 0.3889], ["N", 0.6398, 0.6276, 0.6847], ["Al", 0.2442, 0.3709, 0.676], ["Al", 0.3013, 0.6138, 0.6088], ["O", 0.7829, 0.5464, 0.4995], ["O", 0.6905, 0.328, 0.4558], ["Al", 0.7948, 0.8827, 0.3304], ["N", 0.3555, 0.4558, 0.7248], ["N", 0.9573, 0.9004, 0.6568], ["O", 0.1621, 0.7234, 0.4882], ["N", 0.4845, 0.3124, 0.2326], ["Al", 0.1629, 0.801, 0.433], ["Al", 0.7377, 0.1003, 0.4876], ["Al", 0.2706, 0.3694, 0.7953], ["N", 0.2421, 0.58, 0.5397], ["Al", 0.049, 0.0695, 0.6417], ["N", 0.6558, 0.0594, 0.5957], ["O", 0.4134, 0.6919, 0.3376], ["Al", 0.2571, 0.5864, 0.8378], ["O", 0.49, 0.7131, 0.7597], ["Al", 0.7522, 0.9873, 0.6196], ["Al", 0.7567, 0.2817, 0.4022], ["Al", 0.3035, 0.8181, 0.6836], ["Al", 0.0255, 0.8275, 0.3492], ["O", 0.6802, 0.5194, 0.2992], ["O", 0.769, 0.0726, 0.3271], ["N", 0.6153, 0.7911, 0.8421], ["Al", 0.1225, 0.53, 0.6846], ["Al", 0.5238, 0.4895, 0.727], ["Al", 0.2672, 0.0141, 0.614], ["O", 0.9618, 0.9509, 0.4367], ["N", 0.604, 0.9841, 0.7723], ["O", 0.3013, 0.3509, 0.5264], ["N", 0.3175, 0.251, 0.8034], ["Al", 0.3883, 0.6216, 0.7127], ["Al", 0.2584, 0.2695, 0.3328], ["O", 0.1756, 0.8766, 0.5734], ["Al", 0.7266, 0.627, 0.3531], ["N", 0.1885, 0.9467, 0.4705], ["N", 0.2971, 0.4272, 0.3641], ["O", 0.9423, 0.0146, 0.3226], ["Al", 0.459, 0.4547, 0.3805], ["Al", 0.8059, 0.8929, 0.8264], ["N", 0.9199, 0.2865, 0.2924], ["Al", 0.2395, 0.6619, 0.2512], ["Al", 0.3786, 0.7208, 0.5085], ["Al", 0.5335, 0.1868, 0.4716], ["Al", 0.0117, 0.5245, 0.8596], ["Al", 0.1822, 0.3214, 0.4143], ["N", 0.8975, 0.3224, 0.6341], ["Al", 0.9591, 0.8805, 0.7241], ["N", 0.405, 0.0516, 0.3211], ["O", 0.5868, 0.0891, 0.4984], ["Al", 0.7374, 0.1837, 0.2943], ["Al", 0.513, 0.6295, 0.8135], ["O", 0.9005, 0.509, 0.3222], ["H", 0.6412, 0.0586, 0.2227], ["H", 0.3629, 0.5449, 0.2437], ["H", 0.135, 0.1189, 0.268], ["H", 0.5507, 0.3307, 0.2066], ["H", 0.8267, 0.3088, 0.8464], ["H", 0.6074, 0.7971, 0.8792], ["H", 0.2419, 0.1727, 0.8171], ["H", 0.1574, 0.5037, 0.9204]]}, "definitions": "The barrier for holes is the channel's valence edge less the insulator's, and that for electrons is the insulator's conduction edge less the channel's. By our own rule, the glass's valence edge passes over one filled level for every 20 anions, which in oxides usually puts it 0.2 to 0.7 eV under the highest, and with nitrogen can put it further. Its conduction edge passes over up to as many empty levels that are spread over fewer than ten atoms.", "run_times": ["r²SCAN and HSE06 on the channel in our DFT code, 2 runs (3 to 12 atoms): 17 to 235 s each on 16 vCPUs (AMD EPYC, Intel Xeon).", "melt, quench and vibrations of the glass with PET-MAD, 6 runs (132 atoms): 2,852 to 2,933 s each on 4 vCPUs (AMD EPYC).", "r²SCAN relaxation of the glass in our DFT code, 6 runs (132 atoms): 133 to 817 s each on 16 vCPUs (AMD EPYC, Intel Xeon).", "levels of the glass in our DFT code, once with HSE06 and twice with dielectric-dependent PBE0, 6 runs (132 atoms): 118 to 254 s each on 16 vCPUs (AMD EPYC, Intel Xeon).", "melt and quench of the film with PET-MAD, 16 runs (196 atoms): 1,277 to 6,641 s each on 4 vCPUs (AMD EPYC, Intel Xeon).", "relaxation of the sheet on the film with PET-MAD and D3, 16 runs (232 atoms): 444 to 1,303 s each on 4 vCPUs (AMD EPYC).", "r²SCAN+rVV10 relaxation of the stack in our DFT code, 16 runs (232 atoms): 84 to 193 s each on 16 vCPUs (AMD EPYC, Intel Xeon)."]}